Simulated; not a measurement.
{"material": "TiP on 6H-SiC(0001)", "family": "contacts to silicon carbide", "design": {"semiconductor": "6H-SiC", "face": "(0001)", "contact": "TiP"}, "name": "TiP on 6H-SiC(0001)", "semiconductor": "6H-SiC", "semiconductor_face": "(0001)", "contact": "TiP", "contact_structure": "relaxed from COD 9008969", "contact_space_group": "P6_3/mmc", "spin": "none, so any magnetic order is left out", "terminating_element": null, "segregated_element": null, "method": "Periodic cells of alternating semiconductor and contact, each with two interfaces and its own orientation of the contact, which takes the strain. The learned potential PET-MAD chose each cell's endings and arrangement. Our DFT code then relaxed all but the semiconductor's middle in r²SCAN (PAW, 480 eV). A barrier joins r²SCAN's Fermi level to the bulk's HSE06 band edges through the electrostatic potential in that middle, with spin–orbit coupling in the valence edge. It is the named face's, and the interface energy is the mean of that face's and the opposite one's. The interface energy is against the bulk semiconductor and the strained contact, whose strain energy is the learned potential's, at the chemical potentials given, which are in the middle of any range that is left free, and against the pure element for any added atoms. That with no reservoir has each cell at the potentials that favour it least, of those that the two crystals allow. A relaxation has settled once its forces are under 0.12 eV/Å and the next step promises under 0.03 eV, or once they are under 0.35 eV/Å and two steps have gained under 0.03 eV.", "check_against_measurements": {"summary": "This method failed its comparison with measurements on such contacts. Against 8 published barriers of cleanly laid or reacted contacts on bare 6H-SiC, it was 0.39 eV off (root mean square), and 0.18 eV too high on average. Seven more, on oxygen-covered 3C-SiC, were 0.71 eV too low. Over all 15, the difference between two contacts was 0.51 eV off, which is worse than the 0.41 eV of predicting none, and had the right sign in only 12 of 23 pairs that differ by 0.2 eV or more. Most compounds, and interface energies, are unchecked. The calculated gaps are 0.11 to 0.14 eV under the measured ones in Hara's thesis (Kyoto University). So these values are this method's, and aren't known to be a real contact's.", "properties": {}}, "notes": ["on this polar face the barrier is rough, as the potential's slope in the semiconductor's middle is followed in a straight line to the face", "every interface is clean and at 0 K; the search lets the outer 3 to 4 Å of each crystal mix, which for a reactive metal can take up most or all of the contact, as that may be only 11 Å thick", "the search is short and can miss the lowest arrangement, and the barriers have no image lowering or band bending", "the k-mesh is shifted to leave out the zone's centre, so states at a band's very edge aren't sampled; a negative barrier means that the Fermi level lies in the band, and its size is rough", "VASP supplied the band edges' small steps from the k-mesh to the true extrema, and the spin–orbit shift", "the search could add or remove outer atoms, so the element that meets the contact needn't be the one that usually ends this face"], "electron_barrier_eV": 0.68, "hole_barrier_eV": 2.23, "hse06_band_gap_eV": 2.91, "interface_energy_J_per_m2": 2.27, "interface_energy_with_no_reservoir_J_per_m2": 2.34, "values_are": "means over the cells", "cells_without_a_result": 0, "barrier_standard_error_eV": 0.19, "barrier_standard_error_is": "from the 0.27 eV by which such a contact's cells usually scatter", "chemical_potentials_against_the_elements_eV": {"Si": -0.36, "C": -0.36, "Ti": -1.32, "P": -1.32}, "cells": [{"contact_face": "(0001)", "contact_strains_percent": [1.6, 1.6], "area_angstrom2": 32.8, "formula": "C36P18Si36Ti18", "electron_barrier_eV": 0.83, "hole_barrier_eV": 2.08, "interface_energy_J_per_m2": 2.18, "rough_electron_barrier_at_the_opposite_face_eV": 1.59, "k_mesh": [6, 6, 1], "largest_force_eV_per_angstrom": 0.068, "relaxation_settled": true, "thickest_mixed_layer_angstrom": 0.0, "contact_atoms": 36, "contact_atoms_over_3.6_angstrom_from_the_semiconductors": 26, "structure_from_the_learned_potential": {"lattice_angstrom": [[6.153, 0.0, 0.0], [-3.077, 5.329, 0.0], [-0.508, 2.662, 40.454]], "species": ["Ti", "Ti", "Ti", "P", "P", "P", "Ti", "Ti", "Ti", "C", "C", "C", "C", "Si", "Si", "Si", "Si", "C", "C", "C", "C", "Si", "Si", "Si", "Si", "C", "C", "C", "C", "Si", "Si", "Si", "Si", "C", "C", "C", "C", "Si", "Si", "Si", "Si", "C", "C", "C", "C", "Si", "Si", "Si", "Si", "C", "C", "C", "C", "Si", "Si", "Si", "Si", "C", "C", "C", "C", "Si", "Si", "Si", "Si", "C", "C", "C", "C", "Si", "Si", "Si", "Si", "C", "C", "C", "C", "Si", "Si", "Si", "Si", "P", "P", "P", "Ti", "Ti", "Ti", "P", "P", "P", "Ti", "Ti", "Ti", "P", "P", "P", "Ti", "Ti", "Ti", "P", "P", "P", "Ti", "Ti", "Ti", "P", "P", "P"], "cartesian_positions_angstrom": [[3.601, 0.877, -14.916], [3.577, 4.422, -14.916], [0.506, 2.672, -14.915], [2.588, 2.667, -13.54], [-0.52, 4.406, -13.54], [5.614, 0.901, -13.542], [1.534, 0.881, -12.409], [1.538, 4.434, -12.234], [-1.54, 2.659, -12.047], [4.594, 0.891, -10.422], [0.006, 3.532, -10.421], [3.088, 3.567, -10.421], [1.538, 0.887, -10.345], [-1.53, 4.459, -9.782], [3.054, 1.773, -9.781], [0.011, 1.757, -9.781], [1.537, 4.439, -9.723], [3.077, 1.782, -7.872], [-1.535, 4.435, -7.872], [-0.008, 1.774, -7.871], [1.537, 4.44, -7.852], [-1.54, 2.664, -7.241], [3.07, 0.006, -7.239], [1.534, 2.656, -7.239], [0.007, 0.001, -7.239], [0.0, -0.001, -5.344], [4.614, 2.664, -5.343], [3.075, 0.001, -5.344], [1.536, 2.663, -5.344], [1.538, 4.44, -4.722], [3.076, 1.777, -4.72], [-1.539, 4.44, -4.72], [-0.002, 1.776, -4.72], [1.538, 4.441, -2.831], [3.077, 1.776, -2.831], [-1.538, 4.441, -2.831], [0.0, 1.776, -2.831], [0.0, 3.553, -2.204], [1.538, 0.888, -2.204], [3.077, 3.553, -2.204], [4.615, 0.888, -2.204], [0.0, 3.553, -0.317], [1.538, 0.888, -0.317], [3.077, 3.553, -0.317], [4.615, 0.888, -0.317], [0.0, 0.0, 0.314], [4.615, 2.664, 0.314], [3.077, 0.0, 0.314], [1.538, 2.664, 0.314], [0.0, 0.0, 2.206], [4.615, 2.664, 2.206], [3.077, 0.0, 2.206], [1.538, 2.664, 2.206], [0.0, 3.553, 2.831], [1.538, 0.888, 2.831], [3.077, 3.553, 2.831], [4.615, 0.888, 2.831], [-0.003, 3.554, 4.724], [1.54, 0.892, 4.724], [3.077, 3.553, 4.722], [4.617, 0.886, 4.724], [1.537, 4.436, 5.346], [3.083, 1.778, 5.345], [-1.543, 4.446, 5.345], [-0.0, 1.777, 5.345], [0.0, 1.778, 7.241], [-1.552, 4.459, 7.243], [1.531, 4.422, 7.243], [3.098, 1.78, 7.243], [-0.0, 5.33, 7.848], [1.548, 2.638, 7.866], [3.048, 5.336, 7.866], [-1.519, 2.688, 7.866], [-0.0, 5.33, 9.743], [1.569, 2.594, 9.777], [6.074, 0.012, 9.777], [-1.492, 2.73, 9.777], [3.168, 1.767, 10.367], [1.484, 4.37, 10.368], [-1.575, 4.528, 10.369], [-0.001, 1.78, 10.483], [1.088, 3.78, 12.504], [3.87, 1.703, 12.506], [-1.882, 5.148, 12.507], [-0.0, 1.765, 13.672], [3.079, 3.543, 14.008], [0.0, 5.318, 14.091], [1.983, 1.78, 15.325], [5.174, 0.042, 15.325], [-1.003, 3.476, 15.325], [1.037, 3.572, 16.675], [-2.032, 5.294, 16.675], [4.073, 1.762, 16.676], [0.0, 5.318, 18.232], [0.001, 1.765, 18.218], [3.077, 3.541, 18.227], [1.026, 3.542, 19.775], [-2.052, 5.321, 19.775], [4.105, 1.768, 19.775], [2.051, 5.318, 21.108], [2.052, 1.766, 21.108], [-1.025, 3.542, 21.108], [0.001, 5.318, 22.439], [0.003, 1.765, 22.438], [3.079, 3.543, 22.438], [1.026, 3.542, 23.99], [-2.05, 5.318, 23.999], [4.104, 1.765, 23.993]]}, "structure_relaxed_in_r2scan": {"lattice_angstrom": [[6.153, 0.0, 0.0], [-3.077, 5.329, 0.0], [-0.508, 2.664, 40.419]], "species": ["Ti", "Ti", "Ti", "P", "P", "P", "Ti", "Ti", "Ti", "C", "C", "C", "C", "Si", "Si", "Si", "Si", "C", "C", "C", "C", "Si", "Si", "Si", "Si", "C", "C", "C", "C", "Si", "Si", "Si", "Si", "C", "C", "C", "C", "Si", "Si", "Si", "Si", "C", "C", "C", "C", "Si", "Si", "Si", "Si", "C", "C", "C", "C", "Si", "Si", "Si", "Si", "C", "C", "C", "C", "Si", "Si", "Si", "Si", "C", "C", "C", "C", "Si", "Si", "Si", "Si", "C", "C", "C", "C", "Si", "Si", "Si", "Si", "P", "P", "P", "Ti", "Ti", "Ti", "P", "P", "P", "Ti", "Ti", "Ti", "P", "P", "P", "Ti", "Ti", "Ti", "P", "P", "P", "Ti", "Ti", "Ti", "P", "P", "P"], "cartesian_positions_angstrom": [[3.602, 0.883, -14.892], [3.578, 4.42, -14.894], [0.504, 2.673, -14.894], [2.589, 2.662, -13.522], [-0.526, 4.406, -13.524], [5.618, 0.904, -13.524], [1.534, 0.88, -12.395], [1.538, 4.432, -12.236], [-1.544, 2.662, -12.016], [4.6, 0.892, -10.425], [0.003, 3.537, -10.425], [3.087, 3.561, -10.427], [1.537, 0.886, -10.345], [-1.534, 4.461, -9.781], [3.054, 1.768, -9.781], [0.015, 1.76, -9.781], [1.537, 4.44, -9.73], [3.079, 1.781, -7.871], [-1.536, 4.434, -7.871], [-0.007, 1.775, -7.871], [1.538, 4.44, -7.861], [-1.539, 2.664, -7.242], [3.07, 0.004, -7.245], [1.536, 2.656, -7.245], [0.007, 0.001, -7.244], [0.0, -0.001, -5.345], [4.614, 2.664, -5.342], [3.076, 0.001, -5.345], [1.537, 2.664, -5.346], [1.538, 4.44, -4.724], [3.077, 1.777, -4.724], [-1.538, 4.439, -4.724], [-0.002, 1.776, -4.724], [1.538, 4.441, -2.831], [3.077, 1.776, -2.831], [-1.538, 4.441, -2.831], [0.0, 1.776, -2.831], [0.0, 3.553, -2.204], [1.538, 0.888, -2.204], [3.077, 3.553, -2.204], [4.615, 0.888, -2.204], [0.0, 3.553, -0.317], [1.538, 0.888, -0.317], [3.077, 3.553, -0.317], [4.615, 0.888, -0.317], [0.0, 0.0, 0.314], [4.615, 2.664, 0.314], [3.077, 0.0, 0.314], [1.538, 2.664, 0.314], [0.0, 0.0, 2.206], [4.615, 2.664, 2.206], [3.077, 0.0, 2.206], [1.538, 2.664, 2.206], [0.0, 3.553, 2.831], [1.538, 0.888, 2.831], [3.077, 3.553, 2.831], [4.615, 0.888, 2.831], [-0.005, 3.553, 4.724], [1.541, 0.893, 4.724], [3.076, 3.553, 4.722], [4.617, 0.884, 4.724], [1.536, 4.434, 5.35], [3.084, 1.778, 5.349], [-1.544, 4.446, 5.349], [-0.0, 1.777, 5.348], [0.0, 1.777, 7.239], [-1.552, 4.458, 7.242], [1.53, 4.42, 7.242], [3.098, 1.78, 7.242], [-0.0, 5.329, 7.857], [1.548, 2.634, 7.878], [3.045, 5.337, 7.878], [-1.517, 2.689, 7.877], [-0.001, 5.329, 9.742], [1.568, 2.59, 9.782], [6.072, 0.012, 9.782], [-1.489, 2.729, 9.782], [3.17, 1.766, 10.371], [1.482, 4.365, 10.372], [-1.577, 4.527, 10.372], [-0.001, 1.778, 10.523], [1.078, 3.771, 12.502], [3.884, 1.704, 12.502], [-1.884, 5.167, 12.504], [-0.002, 1.771, 13.664], [3.077, 3.548, 13.978], [0.003, 5.322, 14.07], [1.98, 1.782, 15.316], [5.176, 0.048, 15.316], [-1.0, 3.477, 15.316], [1.045, 3.581, 16.654], [-2.03, 5.286, 16.654], [4.063, 1.767, 16.653], [0.0, 5.321, 18.224], [0.001, 1.769, 18.193], [3.078, 3.544, 18.217], [1.029, 3.547, 19.75], [-2.051, 5.32, 19.752], [4.103, 1.77, 19.752], [2.051, 5.322, 21.099], [2.053, 1.767, 21.098], [-1.025, 3.545, 21.098], [0.002, 5.315, 22.442], [0.002, 1.769, 22.44], [3.073, 3.544, 22.441], [1.026, 3.543, 23.983], [-2.05, 5.322, 24.004], [4.104, 1.769, 23.994]]}}, {"contact_face": "(0001)", "contact_strains_percent": [-0.2, -0.2], "area_angstrom2": 73.8, "formula": "C81P41Si81Ti42", "electron_barrier_eV": 0.54, "hole_barrier_eV": 2.37, "interface_energy_J_per_m2": 2.37, "rough_electron_barrier_at_the_opposite_face_eV": 1.36, "k_mesh": [4, 4, 1], "largest_force_eV_per_angstrom": 0.058, "relaxation_settled": true, "thickest_mixed_layer_angstrom": 0.0, "contact_atoms": 83, "contact_atoms_over_3.6_angstrom_from_the_semiconductors": 60, "structure_from_the_learned_potential": {"lattice_angstrom": [[9.23, 0.0, 0.0], [-4.615, 7.993, 0.0], [2.416, 3.68, 40.704]], "species": ["Ti", "Ti", "Ti", "Ti", "Ti", "Ti", "Ti", "P", "P", "P", "P", "P", "P", "P", "Ti", "Ti", "Ti", "Ti", "Ti", "Ti", "Ti", "C", "C", "C", "C", "C", "C", "C", "C", "C", "Si", "Si", "Si", "Si", "Si", "Si", "Si", "Si", "Si", "C", "C", "C", "C", "C", "C", "C", "C", "C", "Si", "Si", "Si", "Si", "Si", "Si", "Si", "Si", "Si", "C", "C", "C", "C", "C", "C", "C", "C", "C", "Si", "Si", "Si", "Si", "Si", "Si", "Si", "Si", "Si", "C", "C", "C", "C", "C", "C", "C", "C", "C", "Si", "Si", "Si", "Si", "Si", "Si", "Si", "Si", "Si", "C", "C", "C", "C", "C", "C", "C", "C", "C", "Si", "Si", "Si", "Si", "Si", "Si", "Si", "Si", "Si", "C", "C", "C", "C", "C", "C", "C", "C", "C", "Si", "Si", "Si", "Si", "Si", "Si", "Si", "Si", "Si", "C", "C", "C", "C", "C", "C", "C", "C", "C", "Si", "Si", "Si", "Si", "Si", "Si", "Si", "Si", "Si", "C", "C", "C", "C", "C", "C", "C", "C", "C", "Si", "Si", "Si", "Si", "Si", "Si", "Si", "Si", "Si", "C", "C", "C", "C", "C", "C", "C", "C", "C", "Si", "Si", "Si", "Si", "Si", "Si", "Si", "Si", "Si", "P", "P", "P", "P", "P", "P", "Ti", "Ti", "Ti", "Ti", "Ti", "Ti", "Ti", "P", "P", "P", "P", "P", "P", "P", "Ti", "Ti", "Ti", "Ti", "Ti", "Ti", "Ti", "P", "P", "P", "P", "P", "P", "P", "Ti", "Ti", "Ti", "Ti", "Ti", "Ti", "Ti", "P", "P", "P", "P", "P", "P", "P", "Ti", "Ti", "Ti", "Ti", "Ti", "Ti", "Ti", "P", "P", "P", "P", "P", "P", "P"], "cartesian_positions_angstrom": [[5.473, 0.148, -14.997], [3.541, 5.845, -14.996], [0.211, 4.67, -14.997], [6.152, 3.556, -14.963], [2.882, 2.45, -14.961], [-0.486, 1.275, -14.961], [-2.402, 6.939, -14.961], [1.537, 6.218, -13.697], [3.535, 0.518, -13.574], [4.829, 7.334, -13.572], [0.858, 2.807, -13.573], [6.731, 1.621, -13.552], [4.186, 4.018, -13.549], [-1.692, 5.024, -13.549], [1.535, 0.888, -12.396], [2.824, 7.696, -12.281], [-0.38, 6.599, -12.28], [2.17, 4.367, -12.278], [4.767, 2.16, -12.157], [5.643, 5.449, -12.153], [-1.176, 3.047, -12.156], [6.151, 3.552, -10.514], [1.538, 6.215, -10.471], [7.721, 0.871, -10.406], [3.045, 3.534, -10.405], [-1.54, 6.251, -10.405], [4.626, 6.191, -10.376], [4.63, 0.907, -10.378], [-0.027, 3.554, -10.378], [1.538, 0.887, -10.333], [4.578, 4.41, -9.78], [6.194, 1.759, -9.781], [-1.547, 4.485, -9.78], [3.057, 1.773, -9.767], [-3.069, 7.122, -9.766], [0.01, 1.759, -9.765], [0.017, 7.14, -9.736], [3.098, 7.069, -9.738], [1.496, 4.436, -9.736], [4.618, 4.428, -7.88], [6.16, 1.785, -7.88], [-1.551, 4.442, -7.88], [3.079, 1.776, -7.863], [-0.004, 1.779, -7.863], [-3.079, 7.101, -7.863], [0.004, 7.106, -7.858], [3.075, 7.1, -7.859], [1.533, 4.443, -7.858], [4.616, 2.658, -7.241], [-1.536, 2.668, -7.241], [6.146, 5.329, -7.24], [3.071, 0.002, -7.234], [0.004, 0.002, -7.234], [1.537, 2.658, -7.234], [6.158, 0.007, -7.236], [3.079, 5.32, -7.236], [-0.011, 5.329, -7.236], [-0.002, 0.0, -5.342], [7.69, 2.667, -5.346], [6.15, 5.327, -5.346], [-1.54, 7.993, -5.342], [1.538, 2.664, -5.342], [-0.004, 5.328, -5.346], [1.538, 7.995, -5.346], [4.616, 2.663, -5.346], [3.076, 5.327, -5.346], [3.077, 7.105, -4.719], [6.154, 1.778, -4.719], [4.615, 4.439, -4.719], [-3.078, 7.104, -4.719], [-0.002, 1.777, -4.719], [-1.541, 4.441, -4.718], [-0.001, 7.106, -4.719], [3.077, 1.776, -4.719], [1.537, 4.44, -4.719], [3.077, 7.105, -2.831], [6.153, 1.776, -2.831], [4.615, 4.441, -2.831], [-3.077, 7.105, -2.831], [0.0, 1.776, -2.831], [-1.538, 4.441, -2.831], [0.0, 7.105, -2.831], [3.077, 1.776, -2.831], [1.538, 4.441, -2.831], [1.538, 6.217, -2.204], [4.615, 0.888, -2.204], [3.077, 3.553, -2.204], [4.615, 6.217, -2.204], [7.692, 0.888, -2.204], [6.153, 3.553, -2.204], [-1.538, 6.217, -2.204], [1.538, 0.888, -2.204], [0.0, 3.553, -2.204], [1.538, 6.217, -0.317], [4.615, 0.888, -0.317], [3.077, 3.553, -0.317], [4.615, 6.217, -0.317], [7.692, 0.888, -0.317], [6.153, 3.553, -0.317], [-1.538, 6.217, -0.317], [1.538, 0.888, -0.317], [0.0, 3.553, -0.317], [0.0, 0.0, 0.314], [7.692, 2.664, 0.314], [6.153, 5.329, 0.314], [-1.538, 7.993, 0.314], [1.538, 2.664, 0.314], [0.0, 5.329, 0.314], [1.538, 7.993, 0.314], [4.615, 2.664, 0.314], [3.077, 5.329, 0.314], [0.0, 0.0, 2.206], [7.692, 2.664, 2.206], [6.153, 5.329, 2.206], [-1.538, 7.993, 2.206], [1.538, 2.664, 2.206], [0.0, 5.329, 2.206], [1.538, 7.993, 2.206], [4.615, 2.664, 2.206], [3.077, 5.329, 2.206], [1.538, 6.217, 2.831], [4.615, 0.888, 2.831], [3.077, 3.553, 2.831], [4.615, 6.217, 2.831], [7.692, 0.888, 2.831], [6.153, 3.553, 2.831], [-1.538, 6.217, 2.831], [1.538, 0.888, 2.831], [0.0, 3.553, 2.831], [1.545, 6.217, 4.729], [4.623, 0.887, 4.72], [3.071, 3.548, 4.72], [4.615, 6.22, 4.728], [7.694, 0.888, 4.727], [6.151, 3.56, 4.72], [-1.541, 6.224, 4.729], [1.536, 0.888, 4.728], [-0.004, 3.548, 4.729], [3.085, 7.109, 5.355], [6.158, 1.787, 5.335], [4.604, 4.44, 5.335], [-3.084, 7.112, 5.356], [-0.002, 1.769, 5.356], [-1.539, 4.447, 5.34], [0.005, 7.104, 5.34], [3.082, 1.768, 5.335], [1.534, 4.439, 5.341], [6.167, 1.805, 7.225], [4.585, 4.44, 7.226], [3.093, 1.752, 7.226], [-1.541, 4.458, 7.235], [1.526, 4.431, 7.236], [0.014, 7.101, 7.236], [3.086, 7.114, 7.274], [-3.088, 7.11, 7.275], [0.002, 1.765, 7.275], [6.156, 0.032, 7.832], [1.564, 2.648, 7.834], [6.126, 5.316, 7.834], [4.615, 2.666, 7.838], [-0.0, 5.33, 7.87], [-1.521, 7.969, 7.864], [-1.525, 2.694, 7.864], [3.045, 5.328, 7.864], [-4.615, 7.995, 7.936], [6.163, 0.085, 9.698], [1.604, 2.617, 9.702], [6.078, 5.297, 9.702], [4.614, 2.666, 9.745], [-1.501, 2.733, 9.776], [-1.498, 7.929, 9.778], [2.999, 5.33, 9.777], [-0.0, 5.33, 9.799], [4.614, 7.993, 10.06], [6.187, 1.85, 10.352], [3.12, 1.714, 10.353], [4.537, 4.438, 10.354], [0.105, 7.106, 10.424], [1.486, 4.354, 10.429], [-1.589, 4.53, 10.432], [0.052, 1.888, 10.433], [-3.007, 7.005, 10.432], [2.953, 7.099, 10.434], [0.509, 3.196, 12.313], [1.581, 6.845, 12.313], [-2.106, 5.958, 12.317], [4.15, 4.549, 12.539], [3.214, 1.326, 12.54], [6.469, 2.129, 12.539], [-1.368, 3.757, 13.874], [2.045, 4.939, 13.877], [-0.692, 7.304, 13.887], [4.612, 2.668, 14.081], [7.096, 0.388, 14.103], [1.393, 1.656, 14.104], [5.344, 5.961, 14.105], [-0.004, 5.331, 15.221], [-0.684, 1.907, 15.322], [3.301, 6.458, 15.322], [-2.636, 7.633, 15.326], [5.975, 4.161, 15.427], [2.636, 3.102, 15.427], [5.222, 0.739, 15.429], [3.958, 4.596, 16.758], [-1.928, 5.73, 16.712], [4.608, 7.997, 16.712], [6.608, 2.267, 16.758], [1.305, 6.798, 16.713], [3.266, 1.138, 16.759], [0.614, 3.466, 16.713], [4.611, 2.666, 18.309], [-1.32, 3.814, 18.296], [5.289, 6.106, 18.295], [7.25, 0.359, 18.296], [1.967, 4.948, 18.296], [-0.659, 7.228, 18.296], [1.292, 1.533, 18.296], [3.952, 4.575, 19.869], [-1.977, 5.715, 19.874], [4.609, 7.997, 19.874], [6.594, 2.282, 19.87], [1.314, 6.846, 19.875], [3.286, 1.142, 19.868], [0.647, 3.43, 19.876], [5.928, 4.188, 21.224], [-0.004, 5.329, 21.235], [-2.644, 7.614, 21.23], [-0.664, 1.904, 21.236], [3.293, 6.471, 21.23], [5.269, 0.763, 21.224], [2.634, 3.05, 21.224], [4.61, 2.668, 22.583], [-1.33, 3.812, 22.586], [5.27, 6.089, 22.585], [7.245, 0.376, 22.584], [1.977, 4.949, 22.587], [-0.663, 7.236, 22.581], [1.322, 1.53, 22.584], [3.952, 4.567, 24.186], [-1.988, 5.725, 24.164], [4.62, 7.988, 24.155], [6.578, 2.278, 24.155], [1.304, 6.838, 24.164], [3.309, 1.141, 24.162], [0.655, 3.436, 24.156]]}, "structure_relaxed_in_r2scan": {"lattice_angstrom": [[9.23, 0.0, 0.0], [-4.615, 7.993, 0.0], [2.422, 3.676, 40.648]], "species": ["Ti", "Ti", "Ti", "Ti", "Ti", "Ti", "Ti", "P", "P", "P", "P", "P", "P", "P", "Ti", "Ti", "Ti", "Ti", "Ti", "Ti", "Ti", "C", "C", "C", "C", "C", "C", "C", "C", "C", "Si", "Si", "Si", "Si", "Si", "Si", "Si", "Si", "Si", "C", "C", "C", "C", "C", "C", "C", "C", "C", "Si", "Si", "Si", "Si", "Si", "Si", "Si", "Si", "Si", "C", "C", "C", "C", "C", "C", "C", "C", "C", "Si", "Si", "Si", "Si", "Si", "Si", "Si", "Si", "Si", "C", "C", "C", "C", "C", "C", "C", "C", "C", "Si", "Si", "Si", "Si", "Si", "Si", "Si", "Si", "Si", "C", "C", "C", "C", "C", "C", "C", "C", "C", "Si", "Si", "Si", "Si", "Si", "Si", "Si", "Si", "Si", "C", "C", "C", "C", "C", "C", "C", "C", "C", "Si", "Si", "Si", "Si", "Si", "Si", "Si", "Si", "Si", "C", "C", "C", "C", "C", "C", "C", "C", "C", "Si", "Si", "Si", "Si", "Si", "Si", "Si", "Si", "Si", "C", "C", "C", "C", "C", "C", "C", "C", "C", "Si", "Si", "Si", "Si", "Si", "Si", "Si", "Si", "Si", "C", "C", "C", "C", "C", "C", "C", "C", "C", "Si", "Si", "Si", "Si", "Si", "Si", "Si", "Si", "Si", "P", "P", "P", "P", "P", "P", "Ti", "Ti", "Ti", "Ti", "Ti", "Ti", "Ti", "P", "P", "P", "P", "P", "P", "P", "Ti", "Ti", "Ti", "Ti", "Ti", "Ti", "Ti", "P", "P", "P", "P", "P", "P", "P", "Ti", "Ti", "Ti", "Ti", "Ti", "Ti", "Ti", "P", "P", "P", "P", "P", "P", "P", "Ti", "Ti", "Ti", "Ti", "Ti", "Ti", "Ti", "P", "P", "P", "P", "P", "P", "P"], "cartesian_positions_angstrom": [[5.463, 0.154, -14.979], [3.534, 5.84, -14.983], [0.204, 4.668, -14.976], [6.145, 3.554, -14.947], [2.867, 2.434, -14.948], [-0.48, 1.268, -14.949], [-2.396, 6.955, -14.948], [1.531, 6.22, -13.689], [3.53, 0.518, -13.541], [4.826, 7.333, -13.558], [0.849, 2.806, -13.545], [6.73, 1.615, -13.537], [4.167, 4.009, -13.546], [-1.695, 5.027, -13.52], [1.526, 0.889, -12.385], [2.824, 7.666, -12.27], [-0.36, 6.618, -12.261], [2.141, 4.386, -12.267], [4.776, 2.172, -12.154], [5.61, 5.422, -12.165], [-1.216, 3.044, -12.135], [6.155, 3.55, -10.522], [1.543, 6.218, -10.474], [7.719, 0.883, -10.398], [3.059, 3.531, -10.403], [-1.54, 6.245, -10.398], [4.618, 6.207, -10.381], [4.626, 0.892, -10.374], [-0.006, 3.558, -10.382], [1.54, 0.887, -10.324], [4.58, 4.421, -9.789], [6.186, 1.753, -9.786], [-1.535, 4.483, -9.79], [3.061, 1.766, -9.767], [-3.072, 7.124, -9.769], [0.018, 1.765, -9.769], [0.012, 7.134, -9.738], [3.099, 7.087, -9.742], [1.512, 4.434, -9.741], [4.622, 4.432, -7.882], [6.16, 1.786, -7.88], [-1.548, 4.44, -7.883], [3.081, 1.778, -7.86], [-0.002, 1.78, -7.861], [-3.076, 7.102, -7.861], [0.005, 7.106, -7.858], [3.077, 7.102, -7.86], [1.537, 4.444, -7.861], [4.617, 2.661, -7.244], [-1.535, 2.668, -7.244], [6.15, 5.33, -7.245], [3.071, 0.004, -7.238], [0.007, 0.004, -7.239], [1.539, 2.658, -7.238], [6.158, 0.008, -7.24], [3.083, 5.323, -7.241], [-0.007, 5.327, -7.242], [-0.0, 0.0, -5.342], [7.691, 2.667, -5.345], [6.152, 5.328, -5.345], [-1.538, 7.993, -5.341], [1.538, 2.665, -5.342], [-0.003, 5.328, -5.346], [1.539, 7.997, -5.345], [4.617, 2.665, -5.345], [3.079, 5.327, -5.346], [3.078, 7.106, -4.722], [6.154, 1.779, -4.721], [4.617, 4.439, -4.721], [-3.077, 7.104, -4.722], [-0.001, 1.778, -4.722], [-1.541, 4.44, -4.721], [-0.0, 7.106, -4.722], [3.078, 1.777, -4.722], [1.538, 4.44, -4.722], [3.077, 7.105, -2.831], [6.153, 1.776, -2.831], [4.615, 4.441, -2.831], [-3.077, 7.105, -2.831], [0.0, 1.776, -2.831], [-1.538, 4.441, -2.831], [0.0, 7.105, -2.831], [3.077, 1.776, -2.831], [1.538, 4.441, -2.831], [1.538, 6.217, -2.204], [4.615, 0.888, -2.204], [3.077, 3.553, -2.204], [4.615, 6.217, -2.204], [7.692, 0.888, -2.204], [6.153, 3.553, -2.204], [-1.538, 6.217, -2.204], [1.538, 0.888, -2.204], [0.0, 3.553, -2.204], [1.538, 6.217, -0.317], [4.615, 0.888, -0.317], [3.077, 3.553, -0.317], [4.615, 6.217, -0.317], [7.692, 0.888, -0.317], [6.153, 3.553, -0.317], [-1.538, 6.217, -0.317], [1.538, 0.888, -0.317], [0.0, 3.553, -0.317], [0.0, 0.0, 0.314], [7.692, 2.664, 0.314], [6.153, 5.329, 0.314], [-1.538, 7.993, 0.314], [1.538, 2.664, 0.314], [0.0, 5.329, 0.314], [1.538, 7.993, 0.314], [4.615, 2.664, 0.314], [3.077, 5.329, 0.314], [0.0, 0.0, 2.206], [7.692, 2.664, 2.206], [6.153, 5.329, 2.206], [-1.538, 7.993, 2.206], [1.538, 2.664, 2.206], [0.0, 5.329, 2.206], [1.538, 7.993, 2.206], [4.615, 2.664, 2.206], [3.077, 5.329, 2.206], [1.538, 6.217, 2.831], [4.615, 0.888, 2.831], [3.077, 3.553, 2.831], [4.615, 6.217, 2.831], [7.692, 0.888, 2.831], [6.153, 3.553, 2.831], [-1.538, 6.217, 2.831], [1.538, 0.888, 2.831], [0.0, 3.553, 2.831], [1.544, 6.218, 4.728], [4.622, 0.888, 4.72], [3.071, 3.548, 4.72], [4.614, 6.221, 4.727], [7.693, 0.889, 4.727], [6.15, 3.562, 4.719], [-1.541, 6.224, 4.728], [1.536, 0.888, 4.726], [-0.004, 3.549, 4.728], [3.083, 7.11, 5.358], [6.157, 1.789, 5.339], [4.603, 4.441, 5.339], [-3.084, 7.112, 5.357], [-0.002, 1.77, 5.358], [-1.54, 4.447, 5.345], [0.004, 7.105, 5.346], [3.082, 1.769, 5.339], [1.534, 4.439, 5.345], [6.164, 1.805, 7.224], [4.584, 4.442, 7.224], [3.091, 1.755, 7.224], [-1.544, 4.46, 7.235], [1.526, 4.432, 7.235], [0.014, 7.104, 7.236], [3.084, 7.117, 7.27], [-3.088, 7.11, 7.268], [0.001, 1.769, 7.269], [6.155, 0.037, 7.846], [1.564, 2.649, 7.845], [6.121, 5.317, 7.844], [4.613, 2.668, 7.85], [-0.001, 5.332, 7.881], [-1.522, 7.971, 7.871], [-1.527, 2.696, 7.871], [3.043, 5.331, 7.873], [-4.615, 7.997, 7.942], [6.16, 0.087, 9.712], [1.601, 2.621, 9.711], [6.075, 5.3, 9.71], [4.611, 2.669, 9.752], [-1.504, 2.737, 9.772], [-1.5, 7.931, 9.772], [2.996, 5.334, 9.776], [-0.003, 5.332, 9.796], [4.614, 7.999, 10.023], [6.188, 1.854, 10.356], [3.116, 1.71, 10.355], [4.53, 4.443, 10.355], [0.098, 7.104, 10.437], [1.482, 4.362, 10.442], [-1.588, 4.534, 10.438], [0.046, 1.882, 10.438], [-3.014, 7.016, 10.439], [2.962, 7.105, 10.444], [0.482, 3.197, 12.313], [1.583, 6.806, 12.315], [-2.083, 5.974, 12.31], [4.119, 4.527, 12.54], [3.245, 1.302, 12.541], [6.483, 2.164, 12.539], [-1.354, 3.727, 13.912], [2.047, 4.932, 13.893], [-0.689, 7.304, 13.896], [4.621, 2.665, 14.072], [7.164, 0.377, 14.044], [1.362, 1.604, 14.051], [5.33, 6.0, 14.054], [-0.003, 5.326, 15.254], [-0.682, 1.903, 15.343], [3.301, 6.447, 15.331], [-2.627, 7.624, 15.337], [5.963, 4.183, 15.391], [2.618, 3.062, 15.388], [5.27, 0.73, 15.385], [3.956, 4.564, 16.736], [-1.945, 5.72, 16.703], [4.611, 7.993, 16.697], [6.584, 2.275, 16.737], [1.309, 6.801, 16.7], [3.289, 1.138, 16.738], [0.618, 3.444, 16.706], [4.611, 2.661, 18.289], [-1.325, 3.809, 18.281], [5.28, 6.096, 18.279], [7.253, 0.365, 18.281], [1.973, 4.939, 18.278], [-0.652, 7.229, 18.276], [1.306, 1.523, 18.278], [3.95, 4.569, 19.844], [-1.982, 5.709, 19.843], [4.608, 7.989, 19.844], [6.593, 2.274, 19.845], [1.32, 6.843, 19.842], [3.29, 1.137, 19.846], [0.649, 3.422, 19.841], [5.931, 4.182, 21.204], [-0.001, 5.325, 21.21], [-2.64, 7.609, 21.207], [-0.66, 1.9, 21.216], [3.295, 6.468, 21.211], [5.27, 0.756, 21.21], [2.635, 3.043, 21.208], [4.614, 2.662, 22.571], [-1.324, 3.808, 22.57], [5.277, 6.084, 22.566], [7.253, 0.372, 22.572], [1.976, 4.944, 22.566], [-0.661, 7.226, 22.57], [1.323, 1.516, 22.571], [3.955, 4.561, 24.163], [-1.989, 5.716, 24.145], [4.62, 7.98, 24.131], [6.581, 2.277, 24.134], [1.308, 6.837, 24.143], [3.308, 1.137, 24.145], [0.657, 3.432, 24.132]]}}], "notes_on_the_results": {"notes": ["the search could add or remove atoms at the chemical potentials given, as if from a reservoir, and the interface energy includes what that gained; had the two crystals been their only source, with pure elements left over, the same cells would give 2.34 J/m², or less if those elements reacted in turn"]}, "run_times": ["structure search with the learned potential PET-MAD, 2 runs (108 to 245 atoms): 677 to 955 s each on 16 vCPUs (AMD EPYC, Intel Xeon).", "r²SCAN relaxation in our DFT code, 2 runs (108 to 245 atoms): 124 to 281 s each on 16 vCPUs (Intel Xeon).", "r²SCAN single point in our DFT code (108 atoms): 576 s on 16 vCPUs (Intel Xeon).", "r²SCAN single point in our DFT code (245 atoms): 508 s on 16 vCPUs (Intel Xeon)."]}